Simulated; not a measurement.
{"formula": "AsTeSe2", "space_group": "P1", "property": "band gap", "method": {"name": "HSE06, without phonons or spin–orbit coupling, but for the values that name the coupling", "program": "dft", "known_error": "In our tests on 150 semiconductors to which it gave 1 to 4 eV, HSE06 missed the measured gap by 0.3 eV on average, and was up to about 1 eV too narrow in ionic ones."}, "notes": ["HSE06's band edges were sought on its k-mesh, at points where the ground state's bands lie at or near their edges, and where its own levels pointed to a narrower gap. So a place that symmetry doesn't fix is usually taken from those bands, and is only rough.", "The change that spin–orbit coupling makes to the gap is from HSE06 made self-consistent with it.", "Coordinates of k are in the reciprocal axes of the conventional cell."], "caution": "The crystal's structure or ground state is in some doubt; see the notes after the results.", "values": {"band_gap_eV": 1.39, "gap_type": "indirect", "valence_top_at": "near k = (−0.5, 0.46, 0.42)", "conduction_bottom_at": "zone-boundary point k = (0, 0.5, 0)", "least_direct_gap_eV": 1.66, "least_direct_gap_at": "zone-boundary point k = (−0.5, 0.5, 0.5)", "band_gap_with_spin_orbit_eV": 1.36, "least_direct_gap_with_spin_orbit_eV": 1.62}, "structure": {"cell": {"a": 4.731, "b": 6.494, "c": 9.32, "alpha": 83.84, "beta": 103.87, "gamma": 113.53}, "sites": [["As", "1a", 0, 0, 0], ["As", "1a", 0.3457, 0.4919, 0.7896], ["Te", "1a", 0.1882, 0.0903, 0.4046], ["Te", "1a", 0.127, 0.4928, 0.3755], ["Se", "1a", -0.1098, 0.4771, 0.5986], ["Se", "1a", 0.0659, 0.3917, -0.0098], ["Se", "1a", 0.5315, 0.8936, 0.8015], ["Se", "1a", 0.7211, 0.8827, 0.1993]], "relaxed_in": "r²SCAN+rVV10", "starting_structure": "a calculated one from the Alexandria database"}, "ground_state": {"method": "r²SCAN+rVV10", "program": "dft", "energy_above_hull_meV_per_atom": 67, "band_gap_eV": 0.97, "band_gap_with_spin_orbit_eV": 0.95, "magnetic_order": "none"}, "notes_on_the_results": {"notes": ["The remaining notes are on the crystal's structure and ground state.", "The crystal's relaxation moved far from the starting structure."]}, "run_times": {"this_property": ["HSE06 single point with band energies (8 atoms, 80 k-points, bands at 6 k-points): 43 s on 32 vCPUs (AMD EPYC).", "HSE06 single point with band energies (8 atoms, 18 k-points, bands at 3 k-points): 23 s on 16 vCPUs (AMD EPYC).", "HSE06+SOC single point with band energies (8 atoms, 18 k-points, bands at 3 k-points): 3.3 min on 16 vCPUs (AMD EPYC).", "Together these used 82 vCPU-minutes."]}}